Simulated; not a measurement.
{"formula": "Ce2OsN3", "space_group": "Immm", "property": "Mössbauer parameters", "of": {"nucleus": "189Os"}, "method": {"name": "r²SCAN", "program": "dft", "known_error": "These runs use's own PAW data, which differ from the ground state's."}, "notes": ["The parameters are for atoms at rest. Velocities are for the γ ray of 36.2 keV. The coupling is eQVzz, for the ground level's tabulated quadrupole moment Q of +860 mb (Stone, IAEA, INDC(NDS)-0833, 2021).", "The isomer shift is against a source of ¹⁸⁹Ir, from the density at the nucleus by a straight line that is fitted to the measured shifts of 5 sites. So few sites, none of them in an alloy, make the known error itself unsure, and three of them are complex ions, which we calculated in salts of our own choice. We haven't compared this nucleus's calculated couplings with measured ones.", "Spin–orbit coupling is left out, which can move the gradients at and beside Ce and Os. In our tests it moved some heavy elements' by next to nothing, and Bi's in Bi₂Se₃ by over half.", "The remaining notes are on the crystal's structure and ground state.", "r²SCAN leaves the 4f electron of trivalent Ce at the Fermi level, which can make an insulator a metal. A partly filled 4f shell has several states in r²SCAN, and a calculation can end in one that is up to 0.1 eV per atom above the lowest."], "values": {"sites": {"Os": {"isomer_shift_mm_per_s": -0.39, "quadrupole_coupling_mm_per_s": -26.51, "Vzz_1e21_V_per_m2": -37.2, "asymmetry": 0.77, "Vzz_axis": "along b (towards a neighbouring N)"}}}, "structure": {"cell": {"a": 3.524, "b": 3.797, "c": 12.604}, "sites": [["Ce", "4i", 0, 0, 0.3511], ["Os", "2a", 0, 0, 0], ["N", "2d", 0.5, 0, 0.5], ["N", "4i", 0, 0, 0.1687]], "relaxed_in": "r²SCAN", "starting_structure": "a guess, made by putting other elements into another crystal's structure, and relaxing or resizing it with learned potentials"}, "ground_state": {"method": "r²SCAN", "program": "dft", "energy_above_hull_meV_per_atom": 0, "magnetic_order": "none"}, "notes_on_the_results": {"notes": ["By Löwdin's projections in the DFT code, Os's d orbitals hold 6.55 electrons, and dxy + dx²−y² − (dxz + dyz)/2 − dz² is +0.55, with z along the axis of Vzz. These counts move charge from anions to cations, so they compare only between sites with like neighbours, and to about 0.03 electron. A positive imbalance makes Vzz more positive, but uneven p orbitals, which aren't counted, often outweigh it."]}, "run_times": {"this_property": ["r²SCAN single point with electric field gradients (6 atoms, 4,608 k-points): 84 s on 4 vCPUs (Intel Xeon).", "r²SCAN single point with electric field gradients on a coarser k-mesh as a check (6 atoms, 2,304 k-points): 55 s on 4 vCPUs (Intel Xeon).", "r²SCAN single point (6 atoms, 1,125 k-points): 19 s on 4 vCPUs (AMD EPYC).", "Together these used 11 vCPU-minutes."]}}